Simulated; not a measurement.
{"material": "amorphous SiO₂/largely crystalline HfO₂ with an oxide layer of 75% Ta and 25% Li", "family": "dipole layers between amorphous silica and largely crystalline hafnia", "design": {"dopant": "Li", "codopant": "Ta", "share": 75}, "added_cations_1e14_per_cm2": {"Li": 1.81, "Ta": 5.44}, "method": "Learned potentials made this structure. NEP89 quenched the two films, and PET-MAD relaxed them, and then, with every mass set to 25 u, melted the middle of the stack at 5000 K, held it at 3200 K for 4.5 ps, cooled it to 1400 K in 9 ps and then to 100 K, and relaxed it. r²SCAN at 500 eV (PAW, Γ point, dipole correction) then relaxed it for up to 12 steps, towards 0.12 eV/Å. Atoms tagged 0 stayed where the potentials put them, and those tagged 2 moved as one body. The undoped stacks' and crystalline oxides' values were calculated beforehand in the DFT code, with the same PAW files. A threshold shift is the vacuum step of a blank, which is the same stack with a layer of HfO₂, less this stack's.", "check_against_measurements": "This method missed its check: for six elements, differences between mean shifts were 0.32 V off, where 0.25 was allowed and predicting no change gives 0.44. That supports a large change's direction, and not its size. The other quantities are unchecked. No measured shift was compared for Li.", "limits": "There is no silicon channel, gate metal or fixed charge, and the layer was put at the interface by hand. The potentials have no explicit long-range electrostatics. PET-MAD's energies favour large dipoles more than r²SCAN's do, so it probably exaggerates differences between layers. The slab's free faces can set its gap. The melt's height is fixed by an assumed volume for each oxide, which the added thickness mostly repeats.", "note": "This is one small glass. Its step scatters from glass to glass by 0.6 to 1.2 V, depending on the layer, so only the mean of many is a prediction. A state's shares are as the DFT code divides it among the atoms, and another division would give other shares.", "zero_of_the_shifts": "The blank only adds HfO₂ to HfO₂, which should shift nothing, yet its vacuum step lies 0.26 ± 0.05 V from that of the stack with no layer, for an unknown cause. So the zero of these shifts is unsure by about that much, and those from the blank were mostly more negative than the measured ones.", "threshold_shift_of_all_cells_V": {"mean": -0.517, "standard_error": 0.08, "cells": 126, "mean_from_the_stack_with_no_layer": -0.257}, "r2SCAN": {"vacuum_step_hafnia_less_silica_eV": -0.666, "slab_gap_eV": 3.932, "highest_filled_state_shares": {"Si": 0.0, "O": 0.95, "Hf": 0.05, "Ta": 0.01, "Li": 0.0}, "lowest_empty_state_shares": {"Si": 0.0, "O": 0.32, "Hf": 0.1, "Ta": 0.57, "Li": 0.0}, "threshold_shift_V": -1.355, "largest_force_left_eV_per_angstrom": 0.082, "dopants": {"Li": {"effective_coordination_number": 3.0, "oxygen_bond_angstrom": 1.891, "share_of_its_oxygens_on_Si": 0.5, "share_of_its_oxygens_on_Hf": 0.25}, "Ta": {"effective_coordination_number": 4.83, "oxygen_bond_angstrom": 1.922, "share_of_its_oxygens_on_Si": 0.25, "share_of_its_oxygens_on_Hf": 0.64}}, "Si_O_Si_bridges": 43, "oxygens_on_one_Si": 10, "O_O_bonds": 0}, "structure_from_the_learned_potentials": {"cell_angstrom": [10.5, 10.5, 29.0], "elements": "Si O O Si O O Si O O O O O O O O O O O Si Si O Si O O O O Si Si O O Si O O Si Si O Si O Si Si O O O O Si Si O O O O O O O Si Si O O O Si Si Si O O Si O O O Si O O O Si O Hf Hf O Hf O O O Hf O O Hf O O O O O O Hf Hf Hf O O O O Hf O Hf Hf O O Hf Hf O O Hf O Hf Hf O Hf O Hf O Hf O O O O O Hf O O Hf O O O Hf O O O O O O O O O O O Hf O Hf O O Ta O O O Ta O Ta O Ta O O O O O O Ta Ta O O Li O Li", "tags": "110110010111001001101111011001000100010100000111100100100011011010001010111222122112212221121211222211121221122221121111221122121121211221221112111111111111111111111111", "positions_angstrom": [[7.282, 7.82, 13.236], [3.416, 6.847, 9.687], [6.627, 9.704, 5.408], [9.039, 2.179, 11.639], [9.188, 5.519, 11.755], [6.718, 4.893, 7.602], [4.509, 2.993, 8.316], [5.912, 2.849, 9.124], [7.6, 8.615, 7.7], [0.273, 5.27, 13.829], [6.858, 6.678, 12.128], [8.396, 8.732, 12.501], [5.556, 5.339, 5.265], [1.045, 4.351, 5.926], [4.031, 9.704, 9.821], [8.348, 3.036, 8.266], [1.243, 9.675, 5.539], [7.266, 4.825, 10.145], [9.515, 4.63, 13.094], [0.204, 8.68, 6.316], [6.055, 8.807, 13.714], [8.656, 9.758, 11.29], [3.12, 2.845, 13.535], [1.582, 8.814, 10.534], [4.457, 6.346, 7.385], [7.321, 9.8, 10.27], [4.232, 8.12, 10.281], [7.862, 9.688, 6.485], [9.864, 2.401, 6.229], [3.706, 8.233, 11.824], [4.021, 10.445, 8.425], [7.293, 3.114, 5.817], [2.915, 6.08, 5.292], [0.807, 2.186, 9.613], [3.371, 5.82, 8.448], [4.822, 3.277, 6.736], [7.117, 3.914, 8.846], [5.726, 7.865, 9.7], [1.555, 5.878, 6.182], [7.873, 6.066, 10.986], [3.652, 4.265, 8.865], [3.831, 10.454, 5.305], [1.917, 5.953, 7.763], [3.85, 1.557, 8.515], [6.113, 4.17, 6.264], [0.901, 5.326, 15.335], [8.162, 7.228, 9.882], [8.214, 4.617, 14.054], [2.021, 2.548, 10.645], [1.891, 1.73, 6.158], [5.171, 9.845, 7.443], [0.671, 6.935, 15.764], [8.015, 0.734, 6.974], [0.844, 2.901, 6.662], [2.215, 8.935, 12.074], [9.223, 9.119, 5.807], [2.683, 10.059, 7.59], [0.941, 3.118, 8.276], [0.58, 9.513, 9.435], [7.21, 8.418, 9.302], [2.395, 0.167, 6.103], [4.791, 1.667, 11.593], [10.141, 5.64, 18.365], [8.362, 2.306, 6.795], [0.908, 0.6, 9.289], [4.749, 7.971, 5.386], [0.517, 7.113, 5.924], [4.431, 6.442, 5.771], [9.696, 9.285, 10.182], [0.293, 8.938, 7.923], [9.893, 2.485, 10.286], [5.069, 9.499, 5.844], [2.488, 5.089, 15.162], [6.938, 2.049, 19.692], [6.676, 9.196, 19.644], [3.784, 9.089, 21.915], [4.902, 7.341, 22.204], [6.267, 0.338, 23.677], [8.302, 0.637, 15.812], [3.783, 5.594, 21.916], [4.899, 0.34, 22.202], [7.855, 6.348, 17.165], [0.105, 0.347, 20.136], [7.565, 9.083, 23.305], [3.784, 2.092, 21.914], [10.383, 7.388, 20.101], [9.035, 5.587, 21.916], [6.311, 2.084, 21.718], [8.709, 0.334, 23.727], [0.094, 4.278, 16.291], [9.145, 7.434, 18.322], [2.316, 9.088, 23.309], [1.25, 5.659, 19.589], [3.46, 3.842, 23.728], [2.41, 3.94, 19.928], [5.174, 3.86, 20.033], [8.709, 3.832, 23.726], [4.899, 3.843, 22.202], [8.714, 7.336, 23.733], [7.562, 2.083, 23.303], [4.266, 0.494, 18.315], [5.784, 2.59, 14.692], [0.176, 1.717, 17.785], [2.314, 2.09, 23.304], [3.97, 7.319, 18.204], [1.018, 3.84, 23.678], [9.036, 9.083, 21.915], [1.193, 9.099, 19.638], [5.312, 0.208, 16.306], [10.153, 7.335, 22.207], [10.149, 3.835, 22.203], [1.065, 9.079, 21.725], [7.564, 5.584, 23.305], [2.7, 5.519, 18.064], [6.762, 1.926, 16.265], [3.466, 7.342, 23.735], [1.293, 1.956, 19.564], [7.716, 0.299, 20.126], [4.129, 3.49, 16.732], [3.041, 2.178, 18.431], [6.312, 9.082, 21.721], [6.272, 7.336, 23.678], [4.132, 3.984, 14.911], [5.04, 9.106, 18.411], [6.268, 3.838, 23.676], [2.314, 5.591, 23.308], [3.266, 9.422, 14.764], [1.061, 2.084, 21.72], [2.544, 0.001, 19.293], [9.456, 3.638, 17.889], [6.312, 5.586, 21.72], [2.407, 7.431, 19.61], [1.062, 5.584, 21.722], [10.439, 3.554, 19.791], [8.287, 1.755, 18.044], [3.46, 0.342, 23.727], [9.034, 2.083, 21.912], [5.211, 0.499, 20.07], [1.022, 7.335, 23.683], [1.018, 0.34, 23.677], [0.271, 9.951, 15.812], [6.518, 5.602, 19.61], [5.129, 7.22, 20.067], [10.15, 0.334, 22.203], [7.819, 7.152, 14.595], [9.219, 0.59, 11.976], [9.4, 0.194, 17.268], [7.774, 3.994, 19.342], [9.818, 3.075, 12.751], [1.438, 8.398, 13.386], [4.995, 9.144, 15.263], [2.522, 8.476, 17.064], [3.825, 3.997, 18.549], [7.688, 7.342, 19.693], [1.509, 8.63, 15.438], [10.432, 9.043, 18.066], [5.183, 5.554, 18.123], [4.947, 7.665, 16.283], [5.604, 5.364, 15.0], [7.727, 3.767, 16.513], [7.49, 2.428, 11.523], [3.062, 1.781, 12.039], [7.359, 5.483, 15.514], [8.043, 9.367, 17.944], [5.728, 1.994, 18.072], [6.32, 1.438, 10.52], [2.394, 0.06, 12.303], [6.224, 2.413, 12.844]]}, "structure_after_r2SCAN": {"cell_angstrom": [10.5, 10.5, 29.0], "elements": "Si O O Si O O Si O O O O O O O O O O O Si Si O Si O O O O Si Si O O Si O O Si Si O Si O Si Si O O O O Si Si O O O O O O O Si Si O O O Si Si Si O O Si O O O Si O O O Si O Hf Hf O Hf O O O Hf O O Hf O O O O O O Hf Hf Hf O O O O Hf O Hf Hf O O Hf Hf O O Hf O Hf Hf O Hf O Hf O Hf O O O O O Hf O O Hf O O O Hf O O O O O O O O O O O Hf O Hf O O Ta O O O Ta O Ta O Ta O O O O O O Ta Ta O O Li O Li", "tags": "110110010111001001101111011001000100010100000111100100100011011010001010111222122112212221121211222211121221122221121111221122121121211221221112111111111111111111111111", "positions_angstrom": [[7.406, 7.835, 13.176], [3.452, 6.827, 9.692], [6.627, 9.704, 5.408], [9.013, 2.172, 11.578], [9.341, 5.486, 11.547], [6.718, 4.893, 7.602], [4.509, 2.993, 8.316], [5.911, 2.852, 9.108], [7.6, 8.615, 7.7], [0.533, 5.238, 13.532], [7.014, 6.652, 12.105], [8.578, 8.659, 12.432], [5.556, 5.339, 5.265], [1.045, 4.351, 5.926], [4.072, 9.677, 9.801], [8.348, 3.036, 8.266], [1.243, 9.675, 5.539], [7.26, 4.882, 10.102], [9.677, 4.67, 12.924], [0.204, 8.68, 6.316], [6.149, 8.848, 13.451], [8.681, 9.781, 11.291], [3.14, 2.76, 13.461], [1.603, 8.746, 10.451], [4.457, 6.346, 7.385], [7.335, 9.769, 10.284], [4.286, 8.096, 10.259], [7.862, 9.688, 6.485], [9.864, 2.401, 6.229], [3.749, 8.216, 11.79], [4.021, 10.445, 8.425], [7.293, 3.114, 5.817], [2.915, 6.08, 5.292], [0.862, 2.165, 9.597], [3.371, 5.82, 8.448], [4.822, 3.277, 6.736], [7.117, 3.914, 8.846], [5.777, 7.823, 9.691], [1.555, 5.878, 6.182], [7.979, 6.073, 10.915], [3.652, 4.265, 8.865], [3.831, 10.454, 5.305], [1.917, 5.953, 7.763], [3.85, 1.557, 8.515], [6.113, 4.17, 6.264], [1.09, 5.34, 15.067], [8.261, 7.261, 9.838], [8.441, 4.861, 13.933], [2.04, 2.599, 10.631], [1.891, 1.73, 6.158], [5.171, 9.845, 7.443], [0.746, 6.914, 15.545], [8.015, 0.734, 6.974], [0.844, 2.901, 6.662], [2.248, 8.898, 11.979], [9.223, 9.119, 5.807], [2.683, 10.059, 7.59], [0.941, 3.118, 8.276], [0.635, 9.541, 9.401], [7.245, 8.407, 9.298], [2.395, 0.167, 6.103], [4.807, 1.616, 11.466], [10.312, 5.628, 18.032], [8.362, 2.306, 6.795], [1.076, 0.598, 9.249], [4.749, 7.971, 5.386], [0.517, 7.113, 5.924], [4.431, 6.442, 5.771], [9.744, 9.49, 10.156], [0.293, 8.938, 7.923], [9.921, 2.324, 10.243], [5.069, 9.499, 5.844], [2.69, 5.211, 14.904], [7.135, 2.042, 19.354], [6.876, 9.187, 19.304], [4.031, 9.08, 21.568], [5.148, 7.332, 21.857], [6.513, 0.329, 23.33], [8.435, 0.603, 15.482], [4.029, 5.585, 21.569], [5.146, 0.331, 21.855], [7.858, 6.258, 17.149], [0.321, 0.32, 19.79], [7.812, 9.074, 22.958], [4.031, 2.083, 21.567], [10.615, 7.38, 19.747], [9.281, 5.578, 21.569], [6.557, 2.075, 21.371], [8.956, 0.325, 23.38], [0.308, 4.243, 15.979], [9.341, 7.427, 18.06], [2.563, 9.079, 22.962], [1.444, 5.633, 19.25], [3.707, 3.833, 23.381], [2.637, 3.935, 19.639], [5.416, 3.85, 19.689], [8.956, 3.823, 23.379], [5.146, 3.834, 21.855], [8.961, 7.327, 23.386], [7.808, 2.074, 22.956], [4.463, 0.5, 17.994], [5.927, 2.617, 14.407], [0.354, 1.711, 17.475], [2.56, 2.081, 22.957], [4.171, 7.297, 17.93], [1.264, 3.831, 23.331], [9.283, 9.074, 21.568], [1.422, 9.084, 19.282], [5.445, 0.214, 15.984], [10.4, 7.326, 21.86], [10.396, 3.826, 21.856], [1.312, 9.07, 21.378], [7.811, 5.575, 22.958], [2.876, 5.507, 17.755], [6.938, 1.922, 15.939], [3.712, 7.333, 23.388], [1.498, 1.926, 19.228], [7.93, 0.288, 19.75], [4.26, 3.49, 16.432], [3.24, 2.168, 18.133], [6.559, 9.073, 21.374], [6.519, 7.327, 23.331], [4.264, 4.012, 14.648], [5.211, 9.106, 18.085], [6.514, 3.829, 23.329], [2.56, 5.582, 22.961], [3.331, 9.399, 14.52], [1.307, 2.075, 21.373], [2.752, 0.002, 18.976], [9.665, 3.607, 17.574], [6.558, 5.576, 21.373], [2.628, 7.41, 19.328], [1.309, 5.575, 21.375], [10.68, 3.569, 19.45], [8.465, 1.746, 17.687], [3.707, 0.332, 23.38], [9.28, 2.074, 21.565], [5.434, 0.501, 19.728], [1.269, 7.326, 23.336], [1.265, 0.331, 23.33], [0.407, 10.022, 15.52], [6.788, 5.617, 19.201], [5.383, 7.213, 19.701], [10.397, 0.325, 21.856], [7.862, 7.291, 14.617], [9.069, 0.617, 12.069], [9.546, 0.178, 16.94], [8.001, 3.959, 19.032], [9.79, 3.078, 12.672], [1.458, 8.317, 13.248], [5.074, 9.136, 14.999], [2.654, 8.481, 16.838], [4.02, 3.992, 18.266], [7.939, 7.375, 19.471], [1.591, 8.621, 15.252], [10.61, 9.03, 17.732], [5.35, 5.526, 17.79], [5.067, 7.635, 15.984], [5.748, 5.371, 14.711], [7.892, 3.767, 16.225], [7.495, 2.479, 11.313], [3.089, 1.735, 11.957], [7.438, 5.522, 15.384], [8.21, 9.32, 17.591], [5.914, 2.005, 17.727], [6.355, 1.356, 10.405], [2.373, 0.026, 12.178], [6.214, 2.41, 12.598]]}, "run_times": ["melt and quench of 2 cells with the learned potential PET-MAD, 64 runs (168 atoms): 2,199 to 11,601 s each on 4 vCPUs (AMD EPYC, Intel Xeon).", "r²SCAN relaxation, 127 runs (168 atoms): 124 to 690 s each on 16 vCPUs (AMD EPYC, Intel Xeon).", "HSE06 single point, 4 runs (168 atoms): 436 to 1,161 s each on 16 vCPUs (AMD EPYC, Intel Xeon)."]}